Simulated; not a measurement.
{"formula": "NbZnGa", "space_group": "P4/nmm", "property": "Bader charges", "method": {"name": "r²SCAN, with Bader's analysis of the density", "program": "our DFT code", "known_error": "In our tests on over 100 crystals, our DFT code's and VASP's mean charges of an element differed by 0.01 e in the median, and by about 0.3 e at most, in perchlorates, where our DFT code's match a calculation with all the electrons."}, "notes": ["A Bader charge is not an oxidation state: in a salt it's usually smaller, and in an alloy it also counts how the atoms share the space.", "Our own script averages the atoms' charges, and gives any maximum of the density on a bond between two like atoms of a non-metal or metalloid to those atoms.", "Electrons between the atoms, as in an electride, count as an atom's unless the density has a maximum there."], "values": {"mean_charges_e": {"Nb": 0.85, "Zn": -0.13, "Ga": -0.72}, "mean_basin_volumes_Å3": {"Nb": 16.4, "Zn": 13.6, "Ga": 16.5}}, "structure": {"origin_choice": 2, "cell": {"a": 3.692, "c": 6.832}, "sites": [["Nb", "2c", 0.25, 0.25, 0.3574], ["Zn", "2a", 0.75, 0.25, 0], ["Ga", "2c", 0.25, 0.25, 0.7397]], "relaxed_in": "r²SCAN", "starting_structure": "a calculated one from the Alexandria database"}, "ground_state": {"method": "r²SCAN", "program": "our DFT code", "energy_above_hull_meV_per_atom": 89, "magnetic_order": "none"}, "notes_on_the_results": {"notes": ["The remaining notes are on the crystal's structure and ground state.", "Another structure of this formula, one built by analogy with a form of NbZnAl, in space group Amm2, lies 74 meV per atom below the crystal."]}, "run_times": {"this_property": ["Our DFT code, r²SCAN single point with Bader charges (6 atoms, 968 k-points): 27 s on 4 vCPUs (Intel Xeon)."]}}